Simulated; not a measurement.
{"formula": "Sr2RuNbO6", "space_group": "I4/m", "property": "lattice thermal conductivity", "of": {"temperature_K": 600}, "method": {"name": "the phonons' Boltzmann equation with three-phonon, four-phonon and isotope scattering but none by electrons or spins, and wave-like tunnelling between branches, on forces from r²SCAN", "program": "The DFT code, phono3py 4.13 and FourPhonon 1.3, with our own scripts for the force constants", "known_error": "In our test on six metals, against the lattice's part in published calculations that have the electrons' scattering, three came within 15% and three were about 2 to 4 times too high, and four carbides and nitrides that we checked for their high values were 4 to 9 times too high."}, "notes": ["The crystal is taken as perfectly ordered, and any mixing of its elements on one kind of site, as in a solid solution, would usually lower the conductivity, and greatly if their masses differ widely.", "The conductivity is a mean over directions, for the perfect lattice as it is at 0 K, whether or not that survives to this temperature.", "The force constants were fitted to the forces in 126 randomly displaced supercells, without the long-range forces of Born charges, which need a gap.", "The forces are those of the ferromagnetic state that was calculated, at 0 K. Heat that the spins carry is left out, and so is their scattering of phonons. That scattering would lower the lattice's part, above all where the spins are disordered.", "In r²SCAN the crystal has no gap, or one of under 0.1 eV. Heat that electrons carry, which is most of a good metal's, is left out, and so is their scattering of phonons. In our test, InAs, InSb and black phosphorus, whose calculated gaps are under 0.1 eV, came within 13% of their measured conductivities. Cu, TiC and θ-TaN came within 15% of the lattice's part in published calculations that have that scattering, but W was 4 times as high. Al was about 2 to 3.5 times as high as published even without it. TiN, HfN, TaC and NbC, which were checked for their high values, were 4 to 9 times as high as published lattice parts.", "The strongest bonds set the cubic forces' share, which says little of a loosely held atom.", "The carriers' medians are weighted by the heat that each mode carries, and that of the free path needn't be the product of the other two. These medians follow whichever modes still carry the heat, so more scattering can raise them.", "Branches are counted from the lowest at each wavevector.", "The phonons' mesh has 810 wavevectors, and a listed mode's share of the heat is that of all its equivalent wavevectors together. The modes nearest Γ also stand for the longer waves that the mesh misses, so their shares, and those of the lowest frequencies, depend on the mesh. The four-phonon rates are sampled at random, so the lifetime and share of a mode that is scattered mostly that way can be far off.", "Tunnelling between branches is in the conductivity, and is left out of the shares of the heat and of the medians.", "An element's sites are numbered in the order in which the structure lists them.", "The heat capacity and the diffusivity too are the vibrations' alone.", "The supercells' electrons are smeared by 0.2 eV, which weakens any anomaly that comes from the Fermi surface.", "Wavevectors q are in the reciprocal axes of the conventional cell.", "The remaining notes are on the crystal's structure and ground state.", "Without a U, r²SCAN can turn an insulating oxide or halide with moments into a metal.", "r²SCAN can give a metal moments that are too large, or that the real one lacks, and can choose the wrong order."], "caution": "Some of these results are doubtful; see the notes after them.", "structure": {"cell": {"a": 5.59, "c": 8.038}, "sites": [["Sr", "4d", 0, 0.5, 0.25], ["Ru", "2a", 0, 0, 0], ["Nb", "2b", 0, 0, 0.5], ["O", "4e", 0, 0, 0.2535], ["O", "8h", 0.2185, 0.2851, 0]], "relaxed_in": "r²SCAN", "starting_structure": "a calculated one, made by putting other elements into a structure from the Materials Project or the Crystallography Open Database and relaxing it with the learned potential PET-OMat"}, "values": {"conductivity_W_per_m_K": 2.4, "conductivity_by_axis_W_per_m_K": {"a": 2.3, "b": 2.3, "c": 2.6}, "isotopically_pure_conductivity_W_per_m_K": 2.4, "conductivity_in_100_nm_grains_W_per_m_K": 2.3, "conductivity_by_axis_within_one_100_nm_grain_W_per_m_K": {"a": 2.1, "b": 2.1, "c": 2.5}, "frequency_below_which_heat_is_carried_in_100_nm_grains_cm-1": {"50%": 142, "90%": 338}, "percent_of_heat_by_the_lowest_three_branches_in_100_nm_grains": 42, "lattice_thermal_diffusivity_mm2_per_s": 0.77, "isochoric_heat_capacity_MJ_per_m3_K": 3.1, "heat_carriers": {"median_free_path_nm": 1.8, "median_speed_km_per_s": 3.0, "median_lifetime_ps": 0.63, "percent_of_heat_capacity_that_carries_half_the_heat": 5.3}, "frequency_below_which_heat_is_carried_cm-1": {"50%": 110, "90%": 328}, "percent_of_heat_by_frequency_cm-1": {"0 to 50": 17, "50 to 100": 30, "100 to 150": 9, "150 to 200": 16, "200 to 250": 8, "250 to 300": 6, "300 to 350": 5, "350 to 400": 3, "over 400": 5}, "percent_of_heat_by_branch": {"1": 16, "2": 22, "3": 7, "4": 4, "5": 2, "6": 1, "7 to 30": 48}, "modes_that_carry_the_most_heat": [{"branch": 2, "at": "q = (1/9, 0, 0)", "equivalent_wavevectors": 4, "frequency_cm-1": 29, "speed_km_per_s": 4.1, "lifetime_ps": 15, "percent_of_heat": 4.1}, {"branch": 2, "at": "q = (1/9, 0, 1/5)", "equivalent_wavevectors": 8, "frequency_cm-1": 38, "speed_km_per_s": 3.7, "lifetime_ps": 6.7, "percent_of_heat": 2.9}, {"branch": 3, "at": "q = (0, 0, 1/5)", "equivalent_wavevectors": 2, "frequency_cm-1": 57, "speed_km_per_s": 6.3, "lifetime_ps": 4.5, "percent_of_heat": 1.8}, {"branch": 3, "at": "q = (1/9, 0, 0)", "equivalent_wavevectors": 4, "frequency_cm-1": 44, "speed_km_per_s": 6.5, "lifetime_ps": 2.5, "percent_of_heat": 1.6}, {"branch": 1, "at": "q = (1/9, 0, 1/5)", "equivalent_wavevectors": 8, "frequency_cm-1": 37, "speed_km_per_s": 3.4, "lifetime_ps": 4.3, "percent_of_heat": 1.6}, {"branch": 3, "at": "q = (1/9, 0, 1/5)", "equivalent_wavevectors": 8, "frequency_cm-1": 67, "speed_km_per_s": 5.8, "lifetime_ps": 1.4, "percent_of_heat": 1.4}, {"branch": 1, "at": "q = (1/9, 1/9, 1/5)", "equivalent_wavevectors": 8, "frequency_cm-1": 41, "speed_km_per_s": 3.3, "lifetime_ps": 4.3, "percent_of_heat": 1.3}, {"branch": 2, "at": "q = (0, 0, 1/5)", "equivalent_wavevectors": 2, "frequency_cm-1": 26, "speed_km_per_s": 3.3, "lifetime_ps": 10, "percent_of_heat": 1.2}], "heat_capacity_weighted_anharmonic_linewidth_percent_of_frequency": 6.2, "cubic_forces_at_classical_thermal_displacements_percent_of_harmonic": 20, "four_phonon_percent_of_heat_carrying_phonons_scattering": 23, "tunnelling_percent_of_conductivity": 26}, "ground_state": {"method": "r²SCAN", "program": "dft", "energy_above_hull_meV_per_atom": 7, "magnetic_order": "ferromagnetic"}, "notes_on_the_results": {"notes": ["The conductivity would be 27% higher without four-phonon scattering, and 2% lower in the relaxation-time approximation.", "Our own correction for the longest sound waves, which phono3py's mesh samples poorly, gives 6% of the conductivity.", "The grains' walls are taken to scatter every phonon. The conductivity in grains includes 0.62 W/(m K) of tunnelling, which was calculated again with the walls' scattering added to the modes' widths. The values by axis within one grain include tunnelling.", "Tunnelling isn't calculated again for the mean values without four-phonon scattering and with one isotope of each element, but is held at 0.62 W/(m K).", "By the fitted force constants, the lowest optical mode at Γ is 47 cm⁻¹, with 95% of its kinetic energy on O (51% on O1 and 44% on O2); and the lowest mode of the waves that double the cell, at q = (1/2, 1/2, 0), is 39 cm⁻¹, with 74% of its kinetic energy on O (38% on O2 and 37% on O1) and 26% on Sr. Under 40 cm⁻¹ the fit can be off by tens of cm⁻¹, and can hide a weak instability. A mode can be low because its atoms are heavy, so these shares needn't show which atom is held most loosely. But a separate calculation by frozen waves gave 30 cm⁻¹ for the lowest optical mode at Γ and 482i cm⁻¹ for the lowest mode of the waves that double the cell. So at least one of the two calculations is off there, and the conductivity may be too.", "At 600 K its phonons are strongly damped. Heat then also shifts their frequencies, which is left out, and can change the value by a third or more.", "The fitted force constants give no imaginary phonon.", "Its harmonic spectrum, by frozen waves, has a mode of 482i cm⁻¹ at q = (1/2, 1/2, 0), so the crystal may distort at 0 K, and all of this is for the undistorted structure. r²SCAN can invent an imaginary mode in a magnetic metal: in our test it gave a stable ferromagnet (hcp Co) a large one, in two programs. In those waves only one wavevector has an imaginary mode, as in that test, so it may well be invented, and the same error may be in the other modes.", "The remaining notes are on the crystal's structure and ground state.", "The Ru ions lie on a symmetry axis and, by a rough count from the net moment, may have their d level partly filled. Uniform strains that split it led to no clearly lower state, but no run started from a Jahn–Teller distortion that alternates from ion to ion. So r²SCAN could have missed a gap that needs such a distortion, or an order of the orbitals or charges.", "The ground state leaves out spin–orbit coupling, which is strong on Ru, and can change or remove the moments, and with them the order and any gap."]}, "run_times": {"this_property": ["Drawing of randomly displaced supercells: 2 s on 4 vCPUs (AMD EPYC).", "r²SCAN single point, 132 runs (spin-polarised): from 17 s (30 atoms, 50 k-points) to 7.5 min (50 atoms, 50 k-points) on 16 vCPUs, summing to 2.7 h.", "phono3py and FourPhonon, phonon Boltzmann transport with three-phonon scattering and randomly sampled four-phonon processes, after a fit of force constants to given forces (10 atoms, 810 three-phonon q-points): 3.8 min on 16 vCPUs (AMD EPYC).", "Together these used 44 vCPU-hours."]}}